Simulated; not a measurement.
{"formula": "VOF2", "space_group": "P1", "property": "dielectric response", "method": {"name": "r²SCAN+U (U = 1 eV on V) finite displacements for the vibrations and the Born charges, by forces and Berry phases, and HSE06 perturbation theory for the electronic permittivity, at 0 K, in its magnetic order", "program": "dft", "known_error": "In our tests of this method on magnetic insulators in which HSE06 gave a value, most of them with a U, the electronic permittivity was typically 5% from the measured one (12 crystals, whose mean errors reached 10%), and the static one typically 7% (15, many measured at room temperature, whose mean errors reached 21%)."}, "notes": ["Perturbation theory here doesn't take r²SCAN with spin, so the electronic permittivity is HSE06's, on the same structure.", "The indices and the reflectance, at normal incidence, hold well below the gap and above the vibrations, and the polarisability is by Clausius and Mossotti's relation. A single permittivity is a mean over directions, and the single index and the reflectance follow from the mean electronic permittivity. The principal indices are listed lowest first, and the birefringence is their spread.", "Tensors have x along a and y in the plane of a and b, and a Born tensor is that of the atom at its site's listed position, with a row for each direction of the field. An element's sites are numbered in the structure's order.", "The listed frequencies are harmonic, at Γ and transverse, with each degenerate set given once. Stability away from Γ wasn't calculated.", "The static permittivity is for a cell that keeps its shape, so it leaves out any part from a piezoelectric strain.", "The remaining notes are on the crystal's structure and ground state.", "In our tests on five chlorides and bromides, the gap in r²SCAN with a U was up to 1.5 eV too narrow. We have tested no fluoride, whose gap may be several eV too narrow.", "r²SCAN+U can choose the wrong magnetic order, or give one to a crystal that really has none."], "caution": "Some of these results are doubtful; see the notes after them.", "values": {"static_permittivity": 9.33, "electronic_permittivity": 3.35, "ionic_permittivity": 5.98, "refractive_index": 1.83, "principal_refractive_indices": [1.739, 1.772, 1.969], "birefringence": 0.23, "reflectance_below_the_gap": 0.086, "electronic_polarisability_Å3_per_formula_unit": 5.23, "static_permittivity_tensor": [[7.95, -0.34, 0.01], [-0.34, 9.15, 0.8], [0.01, 0.8, 10.9]], "electronic_permittivity_tensor": [[3.24, 0.08, 0.24], [0.08, 3.11, 0.24], [0.24, 0.24, 3.7]], "born_charges_e": [{"site": "V1", "mean": 3.31, "tensor": [[3.5, -0.42, -2.03], [-1.04, 3.29, -1.06], [-0.67, -1.29, 3.14]]}, {"site": "V2", "mean": 4.78, "tensor": [[4.34, -0.95, 0.82], [0.07, 4.51, 0.27], [-0.63, 1.05, 5.48]]}, {"site": "V3", "mean": 4.19, "tensor": [[3.97, 0.22, 1.02], [-0.71, 4.43, 0.55], [0.14, 0.02, 4.15]]}, {"site": "V4", "mean": 4.38, "tensor": [[4.2, -0.25, -0.32], [0.8, 4.03, -0.06], [0.71, 0.36, 4.89]]}, {"site": "V5", "mean": 3.71, "tensor": [[3.88, -0.56, -0.45], [0.5, 3.91, 0.86], [0.07, -0.07, 3.32]]}, {"site": "V6", "mean": 5.3, "tensor": [[4.28, 0.44, 0.59], [-0.72, 4.93, 0.42], [-0.22, 0.62, 6.69]]}, {"site": "O1", "mean": -2.07, "tensor": [[-1.85, -0.77, -1.23], [-0.95, -1.49, -1.06], [-1.94, -1.41, -2.88]]}, {"site": "O2", "mean": -1.49, "tensor": [[-1.36, 0.64, 0.54], [0.54, -1.27, -0.65], [1.07, -1.02, -1.84]]}, {"site": "O3", "mean": -0.98, "tensor": [[-1.16, 0.15, -0.29], [-0.18, -0.72, -0.11], [-0.47, 0.27, -1.05]]}, {"site": "O4", "mean": -1.2, "tensor": [[-0.7, 0.25, -0.22], [0.16, -1.57, 0.52], [0.01, 0.96, -1.33]]}, {"site": "O5", "mean": -1.09, "tensor": [[-1.28, -0.01, -0.33], [-0.28, -0.75, -0.13], [-0.6, -0.03, -1.24]]}, {"site": "O6", "mean": -1.99, "tensor": [[-1.67, 0.75, 0.95], [1.08, -1.36, -0.92], [2.26, -1.3, -2.95]]}, {"site": "F1", "mean": -1.31, "tensor": [[-0.68, -0.45, 0.48], [-0.04, -2.13, 1.17], [-0.05, 0.87, -1.12]]}, {"site": "F2", "mean": -1.33, "tensor": [[-2.05, 0.74, 1.38], [0.43, -0.76, -0.24], [0.77, -0.31, -1.19]]}, {"site": "F3", "mean": -1.47, "tensor": [[-0.68, 0.55, -0.47], [0.2, -2.35, 1.12], [-0.05, 0.99, -1.38]]}, {"site": "F4", "mean": -1.59, "tensor": [[-1.91, -0.73, -1.15], [-0.66, -1.02, -0.54], [-1.41, -0.83, -1.86]]}, {"site": "F5", "mean": -1.44, "tensor": [[-1.52, 0.37, 0.73], [0.61, -1.03, -0.57], [1.19, -0.77, -1.77]]}, {"site": "F6", "mean": -1.46, "tensor": [[-0.52, -0.04, -0.01], [-0.1, -2.19, 1.2], [0.04, 1.55, -1.67]]}, {"site": "F7", "mean": -1.31, "tensor": [[-1.44, 0.54, 0.73], [1.19, -1.37, -1.22], [0.71, -0.63, -1.13]]}, {"site": "F8", "mean": -1.45, "tensor": [[-2.22, -0.74, -1.42], [-0.4, -0.79, -0.42], [-0.9, -0.57, -1.35]]}, {"site": "F9", "mean": -1.29, "tensor": [[-2.11, 0.79, 1.44], [0.49, -0.73, -0.32], [0.8, -0.29, -1.03]]}, {"site": "F10", "mean": -1.42, "tensor": [[-0.72, 0.46, -0.38], [0.23, -1.93, 1.11], [-0.07, 1.3, -1.63]]}, {"site": "F11", "mean": -1.3, "tensor": [[-0.66, -0.41, 0.46], [-0.06, -2.15, 1.12], [0.06, 0.97, -1.1]]}, {"site": "F12", "mean": -1.44, "tensor": [[-1.65, -0.58, -0.85], [-1.15, -1.51, -1.04], [-0.82, -0.43, -1.15]]}], "infrared_active_frequencies_cm-1": [93, 96, 98, 100, 105, 107, 127, 136, 137, 142, 146, 152, 172, 198, 201, 207, 208, 216, 217, 220, 228, 235, 237, 244, 250, 261, 263, 270, 278, 290, 292, 304, 317, 321, 324, 330, 344, 345, 355, 358, 367, 368, 374, 380, 385, 388, 402, 407, 410, 418, 429, 474, 484, 490, 494, 497, 507, 513, 549, 564, 567, 576, 590, 816, 858, 873, 879, 955, 964], "permittivity_that_each_adds": [0.05, 0.15, 0.12, 0.07, 0.1, 0.08, 0.06, 0.06, 0.03, 0.01, 0.08, 0.1, 0.07, 0.03, 0.04, 0.05, 0.03, 0.07, 0.18, 0.04, 0.02, 0.04, 0.03, 0.1, 0.08, 0.12, 0.16, 0.07, 0.16, 0.31, 0.26, 0.24, 0.08, 0.1, 0.12, 0.11, 0.01, 0.0, 0.01, 0.01, 0.07, 0.02, 0.05, 0.0, 0.08, 0.01, 0.01, 0.11, 0.07, 0.03, 0.03, 0.25, 0.22, 0.13, 0.07, 0.22, 0.08, 0.12, 0.16, 0.06, 0.07, 0.2, 0.06, 0.2, 0.01, 0.05, 0.01, 0.06, 0.03], "other_optical_frequencies_cm-1": [], "highest_polar_longitudinal_frequency_cm-1": 1010}, "structure": {"cell": {"a": 5.136, "b": 5.128, "c": 13.11, "alpha": 90.09, "beta": 90.34, "gamma": 119.9}, "sites": [["V", "1a", 0, 0, 0], ["V", "1a", 0.0142, -0.0019, 0.4939], ["V", "1a", 0.3268, 0.7071, 0.3278], ["V", "1a", 0.3669, 0.6686, 0.8375], ["V", "1a", 0.628, 0.327, 0.1631], ["V", "1a", 0.7344, 0.3616, 0.6661], ["O", "1a", -0.0092, 0.5724, 0.7501], ["O", "1a", 0.0774, 0.7757, 0.4196], ["O", "1a", 0.3488, 0.2581, 0.0862], ["O", "1a", 0.411, -0.0044, 0.2524], ["O", "1a", 0.6521, 0.7494, 0.914], ["O", "1a", 0.9156, 0.2686, 0.5856], ["F", "1a", 0.0665, 0.3317, 0.9157], ["F", "1a", 0.2543, 0.9297, 0.9134], ["F", "1a", 0.2509, 0.3582, 0.4174], ["F", "1a", 0.3376, 0.106, 0.5858], ["F", "1a", 0.4108, 0.4056, 0.7472], ["F", "1a", 0.5805, -0.0019, 0.7422], ["F", "1a", 0.5965, 0.5976, 0.2565], ["F", "1a", 0.6553, 0.9356, 0.4223], ["F", "1a", 0.7469, 0.0758, 0.0867], ["F", "1a", 0.7469, 0.6807, 0.5886], ["F", "1a", 0.9349, 0.6725, 0.0865], ["F", "1a", 0.9933, 0.4112, 0.2503]], "relaxed_in": "r²SCAN+U (U = 1 eV on V)", "starting_structure": "a calculated one from the Materials Project"}, "ground_state": {"method": "r²SCAN+U", "program": "dft", "energy_above_hull_meV_per_atom": 26, "magnetic_order": "ferromagnetic", "kind_of_order_is_decided_in_this_method": false}, "notes_on_the_results": {"notes": ["Of the 5.98 that the ions add to the mean permittivity, 0.31 comes from the vibration at 290 cm⁻¹ (kinetic energy 55% F, 28% V and 17% O). The lowest vibration that adds 0.1 or more is at 96 cm⁻¹ (64% F, 20% V and 16% O), and adds 0.15. The polar vibrations' mean frequency, weighted by what each adds and taken over inverse squares, is 225 cm⁻¹. That leaves out those under 96 cm⁻¹, which together add only 0.05.", "The lowest optical vibration's kinetic energy is 79% F and 17% O, and the highest one's 80% O and 17% V.", "Where the gap without exact exchange is narrow or closed, as it is here, HSE06's electronic permittivity can be far off.", "For comparison, the crystal was relaxed again and calculated wholly in PBEsol, with a U of 2.4 eV on V. Its volume there is 3.1% larger. Its gap on the k-mesh is then 1.19 eV. That gives a mean electronic permittivity of 4.43 and a static one of 10.8, with the lowest vibration at 62 cm⁻¹. That relaxation, and any run in PBEsol with phonons or Berry phases, count in this record's times, but not in its values.", "The remaining notes are on the crystal's structure and ground state.", "The crystal lies 26 meV per atom above another structure of this formula, one from our own calculations in space group Cc.", "The magnetic order is undecided, since the lowest states are too close to rank with confidence."]}, "run_times": {"this_property": ["r²SCAN+U finite-difference Γ-point phonons with their ground state (24 atoms, 72 k-points, spin-polarised): 3.3 h on 16 vCPUs (Intel Xeon).", "r²SCAN+U single point with Berry-phase polarisation, 145 runs (24 atoms, 192 k-points, spin-polarised): 61 s to 6.5 min each on 16 vCPUs, summing to 4.7 h.", "HSE06 single point (24 atoms, 40 k-points, spin-polarised): 33 min on 16 vCPUs (Intel Xeon).", "HSE06 DFPT permittivity and Born charges with their ground state (24 atoms, 40 k-points, further k-points of its own for the field's response, spin-polarised): 16 min on 32 vCPUs (Intel Xeon).", "PBEsol+U single point, 3 runs (24 atoms, spin-polarised): from 18 s (40 k-points) to 77 s (140 k-points) on 16 vCPUs (Intel Xeon), summing to 2.0 min.", "PBEsol+U single point, 2 runs (24 atoms, 24 k-points, spin-polarised, light settings): 26 to 39 s each on 4 vCPUs (Intel Xeon).", "PBEsol+U search for the lowest filling of the orbitals, 2 runs (24 atoms, 9 k-points, spin-polarised, light settings): 29 s to 1.7 min each on 4 vCPUs (Intel Xeon).", "PBEsol+U relaxation (24 atoms, 40 k-points, spin-polarised, 8 steps): 68 s on 16 vCPUs (Intel Xeon).", "PBEsol+U single point with band energies, 2 runs (24 atoms, 140 k-points, spin-polarised): 64 s (bands at 59 k-points) and 1.9 min (bands at 136 k-points) on 16 vCPUs (Intel Xeon).", "PBEsol+U DFPT Γ-point phonons, permittivity and Born charges with their ground state (24 atoms, 72 k-points, further k-points of its own for the field's response, spin-polarised): 18 min on 16 vCPUs (Intel Xeon).", "Together these used 152 vCPU-hours."]}}